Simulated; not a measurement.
{"formula": "MnAu4", "space_group": "Immm", "property": "electric field gradients and quadrupole couplings", "method": {"name": "r²SCAN", "program": "dft", "known_error": "These runs use the DFT code's usual PAW data, as the ground state did."}, "notes": ["The gradients are for atoms at rest. Vzz is the tensor's principal value of largest size. A coupling is the size of eQVzz/h, for the isotope's tabulated quadrupole moment Q (Stone, IAEA, INDC(NDS)-0833, 2021). A site's number counts its element's sites in the structure's order.", "Spin–orbit coupling is left out, which can move the gradients at and beside Au. In our tests it moved some heavy elements' by next to nothing, and Bi's in Bi₂Se₃ by over half.", "The gradients are those of the magnetic state, whose order, uneven filling of the orbitals or slight distortion can give a site a gradient or an asymmetry that the structure's symmetry forbids. Where it makes a site's atoms differ, the largest is given. An NQR line leaves out the hyperfine field of that order, which would split it.", "The remaining notes are on the crystal's structure and ground state.", "r²SCAN can give a metal moments that are too large, or that the real one lacks, and can choose the wrong order."], "caution": "Some of these results are doubtful; see the notes after them.", "structure": {"cell": {"a": 3.408, "b": 3.489, "c": 14.465}, "sites": [["Mn", "2a", 0, 0, 0], ["Au", "4i", 0, 0, 0.1983], ["Au", "4i", 0, 0, 0.4044]], "relaxed_in": "r²SCAN", "starting_structure": "a calculated one from the Alexandria database"}, "values": {"sites": {"Mn": {"Vzz_1e21_V_per_m2": -0.64, "asymmetry": 0.24, "isotope": "55Mn", "quadrupole_coupling_size_MHz": 5.09, "highest_NQR_line_MHz": 1.51}, "Au1": {"Vzz_1e21_V_per_m2": -1.27, "asymmetry": 0.16, "Vzz_axis": "along c (along its bonds to Au and Mn)", "isotope": "197Au", "quadrupole_coupling_size_MHz": 16.8, "highest_NQR_line_MHz": 8.44}, "Au2": {"Vzz_1e21_V_per_m2": -13.3, "asymmetry": 0.03, "Vzz_axis": "along c (towards a neighbouring Au)", "isotope": "197Au", "quadrupole_coupling_size_MHz": 176, "highest_NQR_line_MHz": 88.1}}}, "ground_state": {"method": "r²SCAN", "program": "dft", "energy_above_hull_meV_per_atom": 16, "magnetic_order": "ferromagnetic"}, "notes_on_the_results": {"notes": ["At Au1, a coarser mesh of k-points changes the gradient by 12%.", "By Löwdin's projections in the DFT code, Au1's d orbitals hold 9.77 electrons, and dxy + dx²−y² − (dxz + dyz)/2 − dz² is +0.02, with z along the axis of Vzz; Au2's d orbitals hold 9.74 electrons, and dxy + dx²−y² − (dxz + dyz)/2 − dz² is +0.01, with z along the axis of Vzz. These counts move charge from anions to cations, so they compare only between sites with like neighbours, and to about 0.03 electron. A positive imbalance makes Vzz more positive, but uneven p orbitals, which aren't counted, often outweigh it.", "The gradient at Au1 and Au2 is less sure than the known error says. Those of linear gold(I) were 11 to 38% too small, and those of square-planar gold(III) up to 1.9 mm/s off, most of all where the measured one is near zero.", "At Mn, a coarser mesh of k-points may change the gradient by up to a quarter, or by 0.04 × 10²¹ V/m² where it is small.", "The remaining notes are on the crystal's structure and ground state.", "The crystal's structure is within 0.1 Å of space group I4/mmm.", "The crystal lies 16 meV per atom above another structure of this formula, one from the Materials Project in space group I4/m."]}, "run_times": {"this_property": ["r²SCAN single point with electric field gradients (5 atoms, 4,608 k-points, spin-polarised): 65 s on 16 vCPUs (Intel Xeon).", "r²SCAN single point with electric field gradients on a coarser k-mesh as a check (5 atoms, 2,352 k-points, spin-polarised): 3.1 min on 4 vCPUs (Intel Xeon).", "r²SCAN single point (5 atoms, 1,024 k-points, spin-polarised): 89 s on 4 vCPUs (AMD EPYC).", "Together these used 36 vCPU-minutes."]}}